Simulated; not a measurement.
{"formula": "Ti3RhPtIn3", "space_group": "P-6", "property": "a calculation that gave no result", "of": {"calculation": "magnetocrystalline anisotropy", "settings": {"functional": "r2SCAN", "self-consistent": false}}, "method": {"name": "magnetocrystalline anisotropy, for the crystal as relaxed in r²SCAN", "program": "dft"}, "caution": "The crystal's structure or ground state is in some doubt; see the notes after the results.", "structure": {"cell": {"a": 7.365, "c": 3.037}, "sites": [["Ti", "3j", 0.0754, 0.326, 0], ["Rh", "1b", 0, 0, 0.5], ["Pt", "1d", "1/3", "2/3", 0.5], ["In", "3k", 0.4294, 0.3332, 0.5]], "relaxed_in": "r²SCAN", "starting_structure": "a calculated one from the Open Quantum Materials Database"}, "ground_state": {"method": "r²SCAN", "program": "dft", "energy_above_hull_meV_per_atom": 2, "magnetic_order": "ferrimagnetic", "kind_of_order_is_decided_in_this_method": false}, "notes_on_the_results": {"notes": ["The anisotropy is not settled, since the spins' response to spin–orbit coupling could not be solved.", "The remaining notes are on the crystal's structure and ground state.", "DFT often gives a metal weak moments that the real one lacks, so this one's may not be real.", "In its magnetic order, a distortion strains the crystal by up to 0.4% and shifts atoms by up to 0.04 Å, which is averaged out in the structure that is given."]}, "run_times": {"this_calculation": ["r²SCAN single point with force-theorem magnetic anisotropy, stopped by an error (8 atoms, 300 k-points, spin-polarised): 78 s on 16 vCPUs (AMD EPYC)."]}}